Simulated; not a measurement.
{"formula": "BaSrIn2Sn2", "space_group": "P6_3/mmc", "property": "relaxed structure and formation energy", "method": {"name": "r²SCAN", "program": "dft", "known_error": "On alloys and other crystals with few anions or none in our tests, it missed measured formation enthalpies by 0.05 eV per atom and volumes by 1.5% on average. Its competing phases and elements may have used any of our builds. Put on one zero, their energies agreed within 0.13 meV per atom in nine of ten, but about one magnetic run in fifty ended in another state."}, "notes": ["A learned potential took the relaxation's first steps, and DFT finished it. No distortion of lower symmetry was looked for, except any that an order of spins or orbitals brings, so the crystal may be unstable against one.", "The values with spin–orbit coupling rest on a further run, with no atom moved. All the others leave it out.", "The hull is built from a list of measured and predicted phases of these elements, in the same method. Most of those were relaxed by a learned potential and then loosely by DFT, which in a few left the potential's cell as it was.", "The states at the Fermi level are averaged over about 0.1 eV.", "Our list of phases has no other structure of this formula, so none was compared.", "r²SCAN puts grey tin, the reference for Sn, about 0.1 eV per atom too far below white tin, the metal (against the real difference in Mehl et al., arXiv:2010.07168). So a metal's formation energy can be about 0.1 eV too high for each Sn atom, as our fit to measured intermetallics also finds, with a wide scatter. That changes its energy above the hull only where elemental Sn is a competing phase."], "values": {"formation_energy_eV_per_atom": -0.684, "energy_above_hull_meV_per_atom": 0, "cohesive_energy_eV_per_atom": 3.21, "band_gap_eV": 0.0, "states_at_fermi_level_per_eV_per_atom": 0.11, "unenhanced_sommerfeld_coefficient_mJ_per_K2_per_mol_of_atoms": 0.26, "density_g_per_cm3": 5.79, "volume_Å3_per_atom": 33.1, "magnetic_order": "none", "formation_energy_with_spin_orbit_eV_per_atom": -0.687, "band_gap_with_spin_orbit_eV": 0.0, "states_at_fermi_level_with_spin_orbit_per_eV_per_atom": 0.11, "dimensions_of_bonding": 3, "is_polar": false, "nearest_neighbours_Å": {"In–Sn": 2.95, "Sr–In": 3.29, "Ba–Sn": 3.59}, "neighbours": {"Ba": "6 Sn at 3.59 Å [octahedron, angles 85 to 95°]", "Sr": "6 In at 3.29 Å and 6 Sn at 3.83 Å", "In": "3 Sn at 2.95 Å, 3 Sr at 3.29 Å and 1 In at 3.40 Å", "Sn": "3 In at 2.95 Å, 3 Ba at 3.59 Å and 3 Sr at 3.83 Å"}, "lowest_mixture_of_other_formulas": [{"formula": "BaInSn", "space_group": "P6_3/mmc", "share_of_atoms": 0.5, "formation_energy_eV_per_atom": -0.702, "structure_is_from": "OQMD"}, {"formula": "SrInSn", "space_group": "P6_3/mmc", "share_of_atoms": 0.5, "formation_energy_eV_per_atom": -0.633, "structure_is_by_analogy": true}], "energy_above_that_mixture_meV_per_atom": -17}, "structure": {"cell": {"a": 4.868, "c": 19.354}, "sites": [["Ba", "2a", 0, 0, 0], ["Sr", "2b", 0, 0, 0.25], ["In", "4f", "1/3", "2/3", 0.1621], ["Sn", "4f", "1/3", "2/3", 0.6158]], "relaxed_in": "r²SCAN", "before_relaxation": {"source": "a calculated one from the Open Quantum Materials Database", "space_group": "P6_3/mmc", "cell": {"a": 4.909, "c": 18.914}, "sites": [["Ba", "2a", 0, 0, 0], ["Sr", "2b", 0, 0, 0.25], ["In", "4f", "1/3", "2/3", 0.161], ["Sn", "4f", "1/3", "2/3", 0.6142]]}}, "notes_on_the_results": {"notes": ["The formation energy is relative to bcc Ba, fcc Sr (ferromagnetic in r²SCAN, unlike the real metal; the moments lower that metal by about 8 meV per Sr atom), tetragonal In and grey Sn.", "The relaxed crystal is itself among the listed phases, one from OQMD.", "No moments survive from a start with parallel spins.", "It has no gap, as the valence and conduction bands overlap, by at least 0.39 eV.", "With spin–orbit coupling it has no gap, as the valence and conduction bands overlap by at least 0.36 eV. Without it there is none, as they overlap by at least 0.39 eV. The two overlaps come from different k-points, so a change in them needn't all be the coupling's."]}, "run_times": {"relaxation_and_ground_state": ["The learned potential PET-MAD, first guess at the structure, which DFT may not use (12 atoms): 13 s on 4 vCPUs (AMD EPYC).", "r²SCAN single point, 4 runs (12 atoms): from 14 s (98 k-points, light settings) to 20 s (98 k-points, spin-polarised, light settings) on 4 vCPUs (AMD EPYC), summing to 72 s.", "r²SCAN relaxation (12 atoms, 128 k-points, 5 steps): 17 s on 16 vCPUs (AMD EPYC).", "r²SCAN single point with band energies, 2 runs (12 atoms, 128 k-points): 12 s (bands at 78 k-points) and 25 s (bands at 206 k-points) on 16 vCPUs (AMD EPYC).", "r²SCAN single point with band energies, 2 runs (12 atoms, 128 k-points): 24 s (bands at 6 k-points) and 26 s (bands at 14 k-points) on 4 vCPUs (AMD EPYC).", "r²SCAN single point with density of states (12 atoms, 72 k-points, 576-point k-mesh for the density of states): 14 s on 16 vCPUs (AMD EPYC).", "r²SCAN+SOC single point with density of states (12 atoms, 72 k-points, 576-point k-mesh for the density of states): 2.1 min on 16 vCPUs (AMD EPYC).", "r²SCAN+SOC single point with band energies (12 atoms, 72 k-points, bands at 11 k-points): 21 s on 16 vCPUs (AMD EPYC).", "Together these used 66 vCPU-minutes."]}}